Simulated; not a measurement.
{"formula": "PtGeSeS2", "space_group": "C2/m", "property": "relaxed structure and formation energy", "method": {"name": "r²SCAN+rVV10", "program": "our DFT code", "known_error": "On crystals of molecules or chains in our tests, it missed measured formation enthalpies by 0.07 eV per atom and volumes by 3% on average. Its competing phases and elements may have used any of our builds. Put on one zero, their energies agreed within 0.13 meV per atom in nine of ten, but about one magnetic run in fifty ended in another state."}, "notes": ["The values with spin–orbit coupling rest on a further run, with no atom moved. All the others leave it out. In our tests on six compounds, our DFT code and VASP differed by 0.01 eV per atom on average in the coupling's effect on the formation energy.", "The hull is built from a list of measured and predicted phases of these elements, in the same method. Most of those were relaxed by a learned potential and then loosely by DFT, which in a few left the potential's cell as it was.", "In our tests the cohesive energies of 22 transition metals missed by 0.4 eV per atom on average, and a compound carries its elements' errors in proportion.", "A label such as S1 counts that element's sites, in the structure's order.", "The formation energy is relative to fcc Pt, diamond Ge, trigonal Se and orthorhombic S₈.", "Our list of phases has no other structure of this formula, so none was compared.", "The gap in r²SCAN+rVV10 is typically 20 to 30% too narrow, by our tests."], "structure": {"cell": {"a": 14.471, "b": 3.525, "c": 9.417, "beta": 109.75}, "sites": [["Pt", "4i", 0.1224, 0, 0.4894], ["Ge", "4i", 0.4201, 0, 0.1913], ["Se", "4i", 0.4051, 0, 0.6986], ["S", "4i", 0.1271, 0, 0.9644], ["S", "4i", 0.3278, 0, 0.3407]], "relaxed_in": "r²SCAN+rVV10", "before_relaxation": {"source": "a calculated one from the Open Quantum Materials Database", "space_group": "C2/m", "cell": {"a": 15.44, "b": 3.563, "c": 9.431, "beta": 108.16}, "sites": [["Pt", "4i", 0.1156, 0, 0.4792], ["Ge", "4i", 0.4129, 0, 0.1965], ["Se", "4i", 0.4212, 0, 0.7079], ["S", "4i", 0.1297, 0, 0.9592], ["S", "4i", 0.3286, 0, 0.3557]]}}, "values": {"formation_energy_eV_per_atom": -0.401, "energy_above_hull_meV_per_atom": 78, "cohesive_energy_eV_per_atom": 4.21, "band_gap_eV": 1.14, "gap_is_direct": true, "least_direct_gap_eV": 1.14, "density_g_per_cm3": 6.04, "volume_Å3_per_atom": 22.6, "magnetic_order": "none", "formation_energy_with_spin_orbit_eV_per_atom": -0.387, "band_gap_with_spin_orbit_eV": 1.08, "least_direct_gap_with_spin_orbit_eV": 1.08, "dimensions_of_bonding": 1, "is_polar": false, "nearest_neighbours_Å": {"Ge–S": 2.24, "Pt–S": 2.33, "Ge–Se": 2.39}, "neighbours": {"Pt": "2 S at 2.33 Å and 2 Se at 2.43 Å [PtS₂Se₂ square, angles 84 to 99°]", "Ge": "3 S (1 at 2.24 and 2 at 2.25 Å) and 1 Se at 2.39 Å [GeS₃Se tetrahedron, angles 103 to 120°]", "Se": "1 Ge at 2.39 Å and 2 Pt at 2.43 Å", "S1": "2 Ge at 2.25 Å (103° apart)", "S2": "1 Ge at 2.24 Å and 2 Pt at 2.33 Å"}, "shortest_distances_of_other_pairs_Å": {"Pt–Pt": 3.52, "Ge–Ge": 3.52, "Pt–Ge": 3.71}, "lowest_mixture_of_other_formulas": [{"formula": "GeS2", "space_group": "I-42d", "share_of_atoms": 0.35, "formation_energy_eV_per_atom": -0.399, "structure_is_from": "the Materials Project"}, {"formula": "PtSe2", "space_group": "P-3m1", "share_of_atoms": 0.3, "formation_energy_eV_per_atom": -0.443, "structure_is_from": "the Materials Project"}, {"formula": "PtGeS", "space_group": "Pca2_1", "share_of_atoms": 0.2, "formation_energy_eV_per_atom": -0.69, "structure_is_from": "the Materials Project"}, {"formula": "Pt2GeS6", "space_group": "P-31m", "share_of_atoms": 0.15, "formation_energy_eV_per_atom": -0.457, "structure_is_from": "our own calculations"}], "energy_above_that_mixture_meV_per_atom": 78}, "notes_on_the_results": {"notes": ["DFT reaches this structure both by itself and after a learned potential has taken the relaxation's first steps. No distortion of lower symmetry was looked for, except any that an order of spins or orbitals brings, so the crystal may be unstable against one.", "Through its 2 Se and 2 S, Pt shares edges with 2 Pt, and corners with 4 Ge. Through its 1 Se and 3 S, Ge shares corners with 4 Pt and 2 Ge (Ge–S–Ge 103°).", "The strongest bonds, judged by their lengths, form chains, and the shortest contact between those is Pt–S at 3.69 Å.", "No moments survive from a start with parallel spins.", "The band gap is direct, at the zone-boundary point k = (0, 0, 0.5). Here k is in the reciprocal axes of the conventional cell."]}, "run_times": {"relaxation_and_ground_state": ["The learned potential PET-MAD, first guess at the structure, which DFT may not use (10 atoms): 12 s on 4 vCPUs (Intel Xeon).", "Our DFT code, r²SCAN+rVV10 single point, 3 runs (10 atoms): from 7 s (36 k-points) to 19 s (60 k-points, spin-polarised) on 4 vCPUs (AMD EPYC), summing to 42 s.", "Our DFT code, r²SCAN+rVV10 relaxation, 3 runs (10 atoms): from 11 s (36 k-points, 10 steps) to 16 s (60 k-points, 11 steps) on 16 vCPUs (AMD EPYC), summing to 40 s.", "Our DFT code, r²SCAN+rVV10 relaxation (10 atoms, 36 k-points, 4 steps): 8 s on 4 vCPUs (AMD EPYC).", "Our DFT code, r²SCAN+rVV10 single point with band energies (10 atoms, 60 k-points, bands at 87 k-points): 8 s on 16 vCPUs (AMD EPYC).", "Our DFT code, r²SCAN+rVV10 single point with band energies (10 atoms, 60 k-points, bands at 5 k-points): 11 s on 4 vCPUs (AMD EPYC).", "Our DFT code, r²SCAN+rVV10+SOC single point with band energies (10 atoms, 36 k-points, bands at 9 k-points): 16 s on 16 vCPUs (AMD EPYC).", "Together these used 22 vCPU-minutes."]}}